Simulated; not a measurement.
{"series": "Mo(Cp)* + O* → Mo(cyclo[CCHCHCHCH])* + OH* (Cp is cyclopentadienyl, C5H5), on the clean faces of conductors", "what_changes": "the face", "about": "These values are gathered from the members' own records, and the series may have further members that aren't given here. A pair of members is compared in the methods that have both. The methods disagree on it if two put it in opposite orders, each by more than any stated margin, and it's otherwise too close to tell if one is within that margin. Signs are counted likewise. A percentage is null where the mean size is within the margin. Agreement between methods doesn't show that they're right.", "quantities": [{"quantity": "the reaction's energy, in eV", "methods_and_checks": ["Plane-wave PAW DFT. rev-vdW-DF2 made the structures and vibrations, from starts that learned potentials proposed, and r²SCAN+rVV10, optB88-vdW and RPBE are single points on those structures. optB88-vdW is close kin to rev-vdW-DF2, so their agreement shows little, and RPBE has no dispersion, so it binds large fragments too weakly. A star marks what is adsorbed. Each fragment is alone in its cell on a clean face, where a film that grows is crowded and rough. Energies are electronic, with no zero-point energy unless they say so. Against 9 binding energies of H, O and small molecules on Ru, Rh and Ir, derived from measurements, the mean absolute error was 0.33 eV (29% of the mean size) in rev-vdW-DF2, 0.49 (43%) in r²SCAN+rVV10, 0.33 (29%) in optB88-vdW and 0.29 (25%) in RPBE. In rev-vdW-DF2, all of them were too strong. RPBE's error is mostly that of NH₃ and two alkanes, which it binds too weakly or not at all. In rev-vdW-DF2, 7 differences between them of over 0.2 eV (0.61 on average) were 25% off, and 100% had the right sign. So rev-vdW-DF2 missed our pass mark (0.2 eV and 25%, with differences under 50% off and 85% right in sign). Trends between faces are barely tested. No measured case had a halogen, a precursor or a large ligand, or was on Mo or a compound. In all 26 whole reactions that were checked against tabulated enthalpies (of metal halides, carbonyls and RuO₄), all four methods put the way from the gaseous precursor to the film too far uphill, by a mean 1.6 to 1.9 eV a molecule (47% to 57% of the mean size). Their spread doesn't show this error, and how it's shared among the steps is unknown."], "members": [{"member": "Mo(110)", "note": "Mo(Cp)* has a ring that lies on the slab, and holds its Mo by only one carbon, so it's well on the way to splitting. Mo(cyclo[CCHCHCHCH])* has a ring that lies on the slab, and holds its Mo by only one carbon, so it's well on the way to splitting.", "rev-vdW-DF2": 0.83, "r²SCAN+rVV10": 0.82, "optB88-vdW": 0.83, "RPBE": 0.84}, {"member": "Mo(111)", "rev-vdW-DF2": 0.87, "r²SCAN+rVV10": 0.83, "optB88-vdW": 0.92, "RPBE": 1.07}, {"member": "Mo(321)", "rev-vdW-DF2": 0.26, "r²SCAN+rVV10": 0.27, "optB88-vdW": 0.23, "RPBE": 0.12}], "agreement": {"margin": 0.05, "all methods but RPBE": {"on_each_member's_sign": {"agree": 3, "disagree": 0}, "on_each_pair's_order": {"agree": 2, "disagree": 0, "too_close_to_tell": 1}}, "all methods": {"on_each_member's_sign": {"agree": 3, "disagree": 0}, "on_each_pair's_order": {"agree": 2, "disagree": 0, "too_close_to_tell": 1}}, "r²SCAN+rVV10 against rev-vdW-DF2": {"on_each_member's_sign": {"agree": 3, "disagree": 0}, "on_each_pair's_order": {"agree": 2, "disagree": 0, "too_close_to_tell": 1}, "mean_difference": -0.0133, "mean_absolute_difference_as_percent_of_the_mean_size": 3.1, "mean_absolute_difference_in_changes_between_members_as_percent_of_their_mean_size": 8.2}, "optB88-vdW against rev-vdW-DF2": {"on_each_member's_sign": {"agree": 3, "disagree": 0}, "on_each_pair's_order": {"agree": 2, "disagree": 0, "too_close_to_tell": 1}, "mean_difference": 0.00667, "mean_absolute_difference_as_percent_of_the_mean_size": 4.1, "mean_absolute_difference_in_changes_between_members_as_percent_of_their_mean_size": 13.1}, "RPBE against rev-vdW-DF2": {"on_each_member's_sign": {"agree": 3, "disagree": 0}, "on_each_pair's_order": {"agree": 2, "disagree": 0, "too_close_to_tell": 1}, "mean_difference": 0.0233, "mean_absolute_difference_as_percent_of_the_mean_size": 17.9, "mean_absolute_difference_in_changes_between_members_as_percent_of_their_mean_size": 55.7}}}, {"quantity": "the barrier, as the rise from the reactants to the highest of them, the top and the products, in eV", "methods_and_checks": ["Plane-wave PAW DFT. rev-vdW-DF2 made the structures and vibrations, from starts that learned potentials proposed, and r²SCAN+rVV10, optB88-vdW and RPBE are single points on those structures. optB88-vdW is close kin to rev-vdW-DF2, so their agreement shows little, and RPBE has no dispersion, so it binds large fragments too weakly. A star marks what is adsorbed. Each fragment is alone in its cell on a clean face, where a film that grows is crowded and rough. Energies are electronic, with no zero-point energy unless they say so. Against 15 barriers of small molecules on Ru, Rh, Ir and NiAl, derived from measurements (three are those of functionals that match molecular beams, one of them RPBE), the mean absolute error was 0.41 eV (46% of the mean size) in rev-vdW-DF2, 0.50 (55%) in r²SCAN+rVV10, 0.35 (39%) in optB88-vdW and 0.16 (18%) in RPBE. On average rev-vdW-DF2 put the 7 from the gas 0.56 eV (77%) too low, the 5 splittings on the surface 0.29 eV (31%) too low and the 3 recombinations 0.28 eV (22%) too high. In rev-vdW-DF2, 29 differences between them of over 0.2 eV (0.87 on average) were 58% off, and 86% had the right sign. So rev-vdW-DF2 missed our pass mark (0.2 eV and 25%, with differences under 50% off and 85% right in sign). RPBE met it. Trends between faces are barely tested. No measured case had a halogen, a precursor or a large ligand, or was on Mo or a silicide. In all 26 whole reactions that were checked against tabulated enthalpies (of metal halides, carbonyls and RuO₄), all four methods put the way from the gaseous precursor to the film too far uphill, by a mean 1.6 to 1.9 eV a molecule (47% to 57% of the mean size). Their spread doesn't show this error, and how it's shared among the steps is unknown."], "members": [{"member": "Mo(110)", "note": "Mo(Cp)* has a ring that lies on the slab, and holds its Mo by only one carbon, so it's well on the way to splitting. Mo(cyclo[CCHCHCHCH])* has a ring that lies on the slab, and holds its Mo by only one carbon, so it's well on the way to splitting. ", "rev-vdW-DF2": 1.55, "r²SCAN+rVV10": 1.57, "optB88-vdW": 1.54, "RPBE": 1.48}, {"member": "Mo(111)", "rev-vdW-DF2": 1.41, "r²SCAN+rVV10": 1.45, "optB88-vdW": 1.45, "RPBE": 1.33}, {"member": "Mo(321)", "rev-vdW-DF2": 1.2, "r²SCAN+rVV10": 1.24, "optB88-vdW": 1.25, "RPBE": 1.26}], "agreement": {"margin": 0.05, "all methods but RPBE": {"on_each_member's_sign": {"agree": 3, "disagree": 0}, "on_each_pair's_order": {"agree": 3, "disagree": 0}}, "all methods": {"on_each_member's_sign": {"agree": 3, "disagree": 0}, "on_each_pair's_order": {"agree": 3, "disagree": 0}}, "r²SCAN+rVV10 against rev-vdW-DF2": {"on_each_member's_sign": {"agree": 3, "disagree": 0}, "on_each_pair's_order": {"agree": 3, "disagree": 0}, "mean_difference": 0.0333, "mean_absolute_difference_as_percent_of_the_mean_size": 2.4, "mean_absolute_difference_in_changes_between_members_as_percent_of_their_mean_size": 5.7}, "optB88-vdW against rev-vdW-DF2": {"on_each_member's_sign": {"agree": 3, "disagree": 0}, "on_each_pair's_order": {"agree": 3, "disagree": 0}, "mean_difference": 0.0267, "mean_absolute_difference_as_percent_of_the_mean_size": 2.4, "mean_absolute_difference_in_changes_between_members_as_percent_of_their_mean_size": 17.1}, "RPBE against rev-vdW-DF2": {"on_each_member's_sign": {"agree": 3, "disagree": 0}, "on_each_pair's_order": {"agree": 3, "disagree": 0}, "mean_difference": -0.03, "mean_absolute_difference_as_percent_of_the_mean_size": 5.0, "mean_absolute_difference_in_changes_between_members_as_percent_of_their_mean_size": 40.0}}}]}